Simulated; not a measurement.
{"formula": "SnS2", "space_group": "R-3m", "property": "core-level shift in X-ray photoemission", "of": {"line": "Sn 3d", "reference": "white tin, in space group 141"}, "method": {"name": "r²SCAN without spin–orbit coupling, with a core electron taken out of one atom in a supercell of 144 atoms, and the valence electrons relaxed (ΔSCF). Our own script subtracts the reference crystal's result", "program": "VASP 6.6.1, with our DFT code and pydefect 0.10.1 for a charged supercell's images", "known_error": "In our tests on 31 lines of mostly covalent crystals with a gap and no oxygen or halogen, it missed the measured shifts by 0.3 eV on average, usually too high, and by about 0.9 in diamond, AlN and ZnS, while in ionic oxides most shifts were about 1 eV too high."}, "notes": ["The hole leaves the supercell charged. The screening part includes a correction of +0.19 eV for its periodic images, with the electrons' permittivity of 5.1 to 7.5 that our DFT code gives in r²SCAN.", "Counted from the valence band's top, as the known error's measurements of such crystals are too, a shift tells as much of that top as of the atom's charge. Counted from the Fermi level, as most spectra are, the line would lie higher by up to that top's real distance from the conduction band. The top is r²SCAN's, whose error differs between kinds of state, so a small shift between two crystals with unlike tops may be the functional's.", "The sites of Sn are numbered as the structure lists them, and a value without a site is the mean over its atoms.", "A positive shift is a higher binding energy than the reference's. The initial-state part is from the level's depth in the ground state, and the screening part is positive where the hole is screened less well than in the reference. Satellites, vibrations and surfaces are left out.", "The level's depth is from the crystal's own cell, and the screening part from two runs of the supercell with the same settings, with the hole and without. There the hole's atom is a species of its own, and the others may have softer PAW files.", "The reference was calculated at its measured structure.", "The remaining notes are on the crystal's structure and ground state.", "The gap in r²SCAN+rVV10 is typically 20 to 30% too narrow, by our tests."], "values": {"binding_energy_from_the_valence_band_top_eV": 485.14, "binding_energy_shift_eV": 0.24, "initial_state_part_eV": -0.73, "screening_part_eV": 0.96, "binding_energy_from_the_valence_band_top_by_site_eV": {"Sn1": 485.13, "Sn2": 485.14}, "binding_energy_shift_by_site_eV": {"Sn1": 0.23, "Sn2": 0.24}, "initial_state_part_by_site_eV": {"Sn1": -0.73, "Sn2": -0.72}, "screening_part_by_site_eV": {"Sn1": 0.96, "Sn2": 0.96}, "counted_from": "the valence band's top", "reference_counted_from": "the Fermi level"}, "structure": {"cell": {"a": 3.661, "c": 53.699}, "sites": [["Sn", "3a", 0, 0, 0], ["Sn", "6c", 0, 0, 0.4445], ["S", "6c", 0, 0, 0.1385], ["S", "6c", 0, 0, 0.2494], ["S", "6c", 0, 0, 0.3606]], "relaxed_in": "r²SCAN+rVV10", "starting_structure": "a calculated one from the Materials Cloud three-dimensional crystals database, as copied in the data set Massive Atomic Diversity"}, "ground_state": {"method": "r²SCAN+rVV10", "program": "our DFT code", "energy_above_hull_meV_per_atom": 0, "magnetic_order": "none"}, "run_times": {"this_property": ["Our DFT code, r²SCAN DFPT permittivity and Born charges with their ground state (9 atoms, 121 k-points, further k-points of its own for the field's response): 15 s on 16 vCPUs (AMD EPYC).", "pydefect, image-charge correction: 2 s on 4 vCPUs (AMD EPYC).", "Its runs, timed or not, include those on its reference."]}}